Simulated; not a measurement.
{"formula": "NbNiSe5", "space_group": "Cmcm", "property": "band gap", "method": {"name": "HSE06, without phonons or spin–orbit coupling", "program": "dft", "known_error": "In our tests HSE06 closed several narrow gaps, of up to 0.3 eV, and an optical one of 0.75 eV. A zero can also be false where the real crystal has a lower symmetry."}, "notes": ["The calculation keeps the crystal's symmetry, so it could miss a gap that needs orbitals or charges to order, or atoms to pair."], "structure": {"cell": {"a": 3.441, "b": 12.601, "c": 13.771}, "sites": [["Ni", "4a", 0, 0, 0], ["Nb", "4c", 0, 0.4955, 0.25], ["Se", "4c", 0, 0.8392, 0.25], ["Se", "8f", 0, 0.104, 0.1435], ["Se", "8f", 0, 0.3967, 0.0742]], "relaxed_in": "r²SCAN+rVV10", "starting_structure": "a guess, made by putting other elements into another crystal's structure, and relaxing or resizing it with learned potentials"}, "values": {"band_gap_eV": 0.0}, "ground_state": {"method": "r²SCAN+rVV10", "program": "dft", "energy_above_hull_meV_per_atom": 12, "band_gap_eV": 0.0, "magnetic_order": "none"}, "run_times": {"this_property": ["HSE06 single point with band energies (14 atoms, 54 k-points, bands at 8 k-points): 23 s on 16 vCPUs (AMD EPYC).", "HSE06 single point (14 atoms, 54 k-points): 29 s on 16 vCPUs (AMD EPYC).", "Together these used 14 vCPU-minutes."]}}